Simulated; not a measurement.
{"material": "amorphous Al₆₂Hf₃₈ oxynitride with 19% N", "nominal_atomic_percent": {"Al": 24.38, "Hf": 14.94, "N": 11.53, "O": 49.15}, "how_its_cells_were_made": "The learned potential PET-MAD-S 1.6 cooled 6 melts of about 100 atoms (starting temperature 3800 to 4400 K) at 85 to 97 K/ps, with its pressure corrected to DFT's, to 45% of their starting temperature, and then to 300 K in a few ps. VASP, in r²SCAN+rVV10 without spin, then relaxed each glass's atoms and volume at 0 K. Springs kept the hot anions from pairing. So fast a quench leaves more disorder than a real glass has, and the composition may really crystallise or unmix.", "cell": "Number 1 of 6. One cell's values scatter about the glass's.", "atoms_in_the_cell": {"Al": 24, "Hf": 15, "N": 12, "O": 48}, "structure": {"method": "A learned potential's quench, last relaxed in r²SCAN+rVV10 by our DFT code.", "cubic_cell_side_angstrom": 10.528, "positions_angstrom": {"Al": [[9.51, 2.9, 5.44], [3.05, 4.6, 7.41], [1.75, 2.09, 7.62], [6.73, 1.17, 5.36], [0.06, 5.16, 7.41], [8.91, 4.63, 0.79], [5.69, 3.41, 7.16], [4.1, 7.28, 6.32], [8.99, 7.68, 8.59], [10.48, 7.33, 2.38], [6.72, 7.77, 0.37], [1.48, 0.68, 2.58], [3.78, 6.71, 9.47], [0.1, 4.62, 2.83], [6.02, 3.3, 0.84], [10.1, 9.65, 0.76], [7.68, 3.1, 9.28], [9.38, 6.62, 5.17], [6.75, 5.63, 9.51], [4.55, 4.92, 4.6], [0.99, 8.13, 6.11], [7.75, 8.6, 3.09], [5.47, 7.15, 3.17], [7.61, 5.15, 6.58]], "Hf": [[2.22, 3.27, 4.46], [9.69, 10.09, 4.68], [2.44, 4.07, 1.05], [0.22, 2.02, 10.43], [4.44, 1.45, 2.84], [8.44, 1.62, 2.58], [3.69, 9.54, 7.81], [7.06, 4.14, 3.8], [3.11, 9.26, 1.05], [9.42, 0.29, 7.6], [7.09, 8.48, 6.24], [0.88, 6.85, 10.4], [4.13, 1.78, 9.68], [2.68, 8.36, 3.8], [6.88, 0.21, 9.48]], "N": [[10.26, 5.83, 1.16], [6.21, 2.11, 10.0], [2.54, 5.67, 10.3], [1.49, 8.06, 1.64], [8.26, 6.9, 6.89], [2.93, 10.16, 3.06], [5.29, 8.42, 7.11], [7.96, 2.36, 4.55], [2.73, 8.51, 6.16], [7.15, 4.6, 0.41], [5.99, 4.53, 5.69], [6.94, 4.4, 8.17]], "O": [[2.42, 2.13, 2.75], [3.08, 4.71, 5.65], [10.33, 6.23, 3.69], [8.06, 9.34, 8.3], [10.32, 9.22, 6.7], [1.11, 0.17, 0.88], [0.4, 6.46, 6.18], [3.14, 8.44, 9.53], [7.89, 10.38, 5.95], [3.68, 6.21, 7.74], [1.99, 4.8, 2.88], [0.76, 8.73, 4.37], [9.18, 0.75, 0.7], [10.4, 0.84, 3.26], [4.03, 0.58, 0.84], [4.15, 6.82, 4.58], [6.06, 1.76, 6.84], [8.01, 10.37, 3.32], [8.78, 8.21, 4.57], [9.34, 8.65, 2.04], [8.25, 1.53, 8.56], [10.19, 8.67, 9.81], [2.16, 2.58, 10.06], [8.83, 3.84, 2.45], [2.05, 2.03, 5.92], [4.29, 3.22, 3.92], [6.35, 8.23, 4.31], [8.24, 5.34, 4.76], [10.0, 1.25, 5.94], [6.78, 9.49, 0.44], [0.19, 3.57, 4.35], [6.49, 2.38, 2.29], [1.41, 4.0, 7.71], [10.33, 6.33, 8.71], [4.13, 3.39, 8.08], [5.54, 5.36, 3.11], [0.38, 1.35, 8.49], [5.04, 10.51, 8.95], [7.87, 7.0, 9.79], [2.92, 0.87, 8.18], [9.31, 4.12, 6.74], [4.19, 8.0, 2.2], [5.42, 6.77, 10.05], [0.53, 3.24, 1.44], [6.91, 7.41, 2.06], [5.47, 0.66, 4.25], [9.33, 3.44, 10.0], [4.28, 3.25, 0.95]]}}, "density": {"method": "The volume that VASP's r²SCAN+rVV10 gave after the learned potential's quench.", "known_error": "It was 4% from the measured density (root mean square) in 45 oxide glasses and dense films.", "g_per_cm3": 6.06}, "thermal_conductivity": {"method": "Calculated by the harmonic theory of Allen and Feldman, in r²SCAN+rVV10 without spin, by our plane-wave PAW DFT code. That relaxed the cell's atoms again at its volume, to 0.003 eV/Å, and found its force constants by perturbation theory, at 500 eV and Γ. They were interpolated to 4×4×4 wavevectors, with the long-ranged forces of the Born charges. A mode's diffusivity sums its couplings to the others by the heat flux, and we gave that sum's delta function a Gaussian's standard deviation of 1.4 meV, which is four spacings of the lower half of the modes. The modes have Bose–Einstein statistics, and the structure is frozen at every temperature. Anharmonicity, the long free paths of sound waves, any electrons' heat and a film's interfaces are left out.", "known_error": "It usually reads low, and it failed its check on films. For about 55 bulk oxide glasses at room temperature, it gave a median 0.8 of the measured value, and 0.65 to 1.1 for eight in ten. About a quarter of those were measured as diffusivities, which we multiplied by our own heat capacities. For 19 oxide and nitride films the median was 0.8 too, but that range was 0.5 to 1.6, and it predicted the changes between one laboratory's films no better than assuming none. In–Zn and In–Ga–Zn oxides read 0.45 to 0.75, and no oxide of Hf or Zr could be checked. Other temperatures are nearly unchecked, and the cold values can be much lower still, as Si₃N₄'s was at 100 K.", "at_300_k_w_per_m_k": 0.849, "along_x_y_and_z_at_300_k_w_per_m_k": [0.903, 0.798, 0.847], "by_temperature_w_per_m_k": {"100 K": 0.343, "150 K": 0.52, "200 K": 0.662, "250 K": 0.769, "300 K": 0.849, "400 K": 0.953, "500 K": 1.01, "600 K": 1.05}}, "dielectric_response": {"method": "Perturbation theory in r²SCAN+rVV10 by our DFT code, on a shifted 2×2×2 mesh, with the ions' part from the harmonic modes at Γ. One soft mode can dominate that part in a cell.", "known_error": "These weren't themselves checked against measurements. In 356 oxide cells both constants were a median 2% above those of a method in VASP, whose static constant erred by about 25% against measured oxides. That one was 1.6 to 1.8 times too high for five of nine films with much La or Zr, and only 0.4 to 0.6 of the four highest measured constants, those of Nb₂O₅, SrTa₂O₆, LaLuO₃ and a bismuth borate.", "electronic_dielectric_constant": 3.86, "static_dielectric_constant": 15.0, "mean_born_charges_e": {"Al": 2.86, "Hf": 4.6, "N": -2.62, "O": -2.21}}, "run_times": ["r²SCAN+rVV10 relaxation, perturbation theory with a field and Allen–Feldman sums in our DFT code (99 atoms): 530 s on 16 vCPUs (AMD EPYC)."]}